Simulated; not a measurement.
{"formula": "NaUSiO5", "space_group": "C2/c", "property": "magnetic ground state among collinear orders", "method": {"name": "r²SCAN+U (U = 1 eV on uranium)", "program": "dft", "known_error": "On oxides and halides of Ce and uranium we have tested it on only two measured magnets, which are too few to give its error."}, "notes": ["The moments are spins alone, and a site's is that within a sphere whose radius is about 0.4 of its atom's shortest bond.", "The values with spin–orbit coupling rest on a further run, with no atom moved and the spins started along c. All the others leave it out. A small change in an actinide's spin doesn't show that the coupling matters little.", "The moments on uranium are the spins alone, without the orbital moment, which opposes the spin and is usually as large or larger. The real moments on uranium, and their order, may be quite different, or they may vanish.", "In our tests on UO₂, CeO₂ and CeF₃, the gap in r²SCAN+U was about 1 to 3 eV too narrow (against the measured gaps in Chen and Kaltsoyannis, J. Phys. Chem. C 126, 11426, 2022; Lukens et al., Chemical Science, 2023; and Itoh et al., Journal of Luminescence, 2009).", "With spin–orbit coupling a gap in r²SCAN+U is usually too narrow, so it needn't be nearer the real one than the gap without."], "caution": "Some of these results are doubtful; see the notes after them.", "structure": {"cell": {"a": 7.063, "b": 9.021, "c": 7.793, "beta": 114.61}, "sites": [["Na", "4e", 0, 0.3386, 0.25], ["U", "4a", 0, 0, 0], ["Si", "4e", 0, 0.678, 0.25], ["O", "4e", 0, 0.0857, 0.25], ["O", "8f", 0.0968, 0.2165, 0.635], ["O", "8f", 0.1768, 0.4326, 0.8965]], "relaxed_in": "r²SCAN+U (U = 1 eV on uranium)", "starting_structure": "a calculated one from the Alexandria database"}, "values": {"magnetic_order": "antiferromagnetic", "kind_of_order_is_decided_in_this_method": true, "net_moment_μB_per_formula_unit": 0.0, "site_moments_μB": {"U": [0.89, -0.89]}, "with_spin_orbit": {"sizes_of_spin_moments_μB": {"U": 0.83}}, "without_it_on_the_same_k_points": {"sizes_of_spin_moments_μB": {"U": 0.89}}, "list_of_orders": [{"order": "spins opposed in all of the U–U pairs at 3.90 Å and all at 5.73 Å", "energy_meV_per_magnetic_atom": -3.8}, {"order": "spins opposed in all of the U–U pairs at 3.90 Å and half at 5.73 Å", "energy_meV_per_magnetic_atom": -3.7}, {"order": "the ground state's order (spins opposed in all of the U–U pairs at 3.90 Å and none at 5.73 Å)", "energy_meV_per_magnetic_atom": -3.7}, {"order": "spins opposed in half of the U–U pairs at 3.90 Å and all at 5.73 Å", "energy_meV_per_magnetic_atom": -1.9}, {"order": "parallel spins", "energy_meV_per_magnetic_atom": 0}]}, "ground_state": {"method": "r²SCAN+U", "program": "dft", "energy_above_hull_meV_per_atom": 0}, "notes_on_the_results": {"notes": ["By their coarse meshes of k-points, the list's energies can be several meV off.", "Spins are opposed in all of the U–U pairs at 3.90 Å. The spins form alternating (001) layers, 3.5 Å apart.", "This is the lowest state found from nine collinear starts. The list's distances and energies, per U, are from rougher runs with fewer k-points, on the structure relaxed from parallel spins. With the full k-points, and relaxed only where that promised a gain, this state lies 3.7 meV per U below parallel spins. Relaxing this order promised next to no gain, so its structure is the one to which the parallel start relaxed. The order that is lowest in the list has no final run to set against this one, so the pattern of the opposed spins is in doubt. The list leaves out further states, from −1.8 up.", "The electrons with a U may settle in several states, and this is the lowest that a search found in this cell."]}}